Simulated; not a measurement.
{"formula": "CaAuScSe3", "space_group": "P2_1/m", "property": "band gap", "method": {"name": "HSE06, without phonons or spin–orbit coupling, but for the values that name the coupling", "program": "dft", "known_error": "In our tests on 27 semiconductors to which it gave under 1 eV, HSE06 missed the measured gap by 0.2 eV on average."}, "notes": ["The change that spin–orbit coupling makes to the gap is from HSE06 made self-consistent with it."], "caution": "Some of these results are doubtful; see the notes after them.", "structure": {"cell": {"a": 7.715, "b": 3.94, "c": 9.341, "beta": 105.38}, "sites": [["Ca", "2e", 0.2281, 0.25, 0.2703], ["Au", "2e", 0.1217, 0.25, 0.5788], ["Sc", "2e", 0.681, 0.25, 0.1708], ["Se", "2e", 0.0761, 0.25, 0.8459], ["Se", "2e", 0.5756, 0.25, 0.8668], ["Se", "2e", 0.6777, 0.25, 0.4679]], "relaxed_in": "r²SCAN", "starting_structure": "a calculated one from the Open Quantum Materials Database"}, "values": {"band_gap_eV": 0.2, "gap_type": "direct", "valence_top_at": "Γ", "conduction_bottom_at": "Γ", "least_direct_gap_eV": 0.2, "band_gap_with_spin_orbit_eV": 0.17, "least_direct_gap_with_spin_orbit_eV": 0.17}, "ground_state": {"method": "r²SCAN", "program": "dft", "energy_above_hull_meV_per_atom": 84, "band_gap_eV": 0.0, "band_gap_with_spin_orbit_eV": 0.0, "magnetic_order": "none"}, "notes_on_the_results": {"notes": ["In so narrow a gap the coupling may have inverted the bands, which this calculation doesn't check.", "The remaining notes are on the crystal's structure and ground state.", "The ground state's bands, in r²SCAN, touch or overlap only slightly, and that functional can close a real gap."]}, "run_times": {"this_property": ["HSE06 single point with band energies, 9 runs (12 atoms): from 20 s (18 k-points, bands at 6 k-points) to 57 s (70 k-points, bands at 7 k-points) on 16 vCPUs (AMD EPYC), summing to 5.0 min.", "HSE06+SOC single point with band energies, 2 runs (12 atoms, 36 k-points): 2.9 min (bands at 2 k-points) and 3.4 min (bands at 5 k-points) on 32 vCPUs (AMD EPYC).", "Together these used 4.7 vCPU-hours."]}}